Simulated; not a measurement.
{"step": "Al(acac)I2* → AlI2* + acac*", "abbreviations": {"acac": "acetylacetonate, C5H7O2"}, "face": "CoAl(110)", "about": "Part of a network of reactions for the thermal atomic layer deposition of CoAl on itself. The slab was cut from the crystal at rev-vdW-DF2's lattice (a = 2.839 Å), and is 6.2 Å thick, with its lowest 50% of atoms held and Al and Co outermost. It's the face that NiAl and RhAl have lowest in rev-vdW-DF2, and its surface energy is 5% above that of CoAl's own lowest, (210), at the middle of the film's range of chemical potentials. In rev-vdW-DF2's tests of this slab with Cl, CO and an adatom, a finer k-mesh than the energies' moved an energy of adsorption by up to 0.02 eV (0.8%), a wider cell (where the site was the same) by 0.006 eV (0.3%), and more held layers by 0.04 eV (1.9%), where the percentages are of those energies' mean size. The clean slab has no moment in rev-vdW-DF2, but r²SCAN+rVV10 has a magnetic state that is 41 meV an atom lower, which isn't used.", "method": "Plane-wave PAW DFT in our DFT code. rev-vdW-DF2 made the structures and vibrations, from starts that learned potentials proposed, and r²SCAN+rVV10, optB88-vdW and RPBE are single points on those structures. optB88-vdW is close kin to rev-vdW-DF2, so their agreement shows little, and RPBE has no dispersion, so it binds large fragments too weakly. A star marks what is adsorbed. Each fragment is alone in its cell on a clean face, where a film that grows is crowded and rough. Energies are electronic, with no zero-point energy unless they say so. The slab is Al56Co56, with its lowest 56 atoms held, in a cell of 1.60 nm² by 22.5 Å, with a dipole correction. Its k-mesh is 2×2 shifted for structures and 2×2 shifted for energies, which are extrapolated from a Gaussian smearing of 0.2 eV. Each energy had a search for lower electronic states. rev-vdW-DF2's also tested for a magnet, and the other methods have spin only where it found one. Wavenumbers are with the slab held still, so by the reduced mass the stretch of a bond to one of its atoms is too low, by up to about half where that atom is much the lighter. Reactants and products are each at their lowest found, and apart, from runs that aren't among those timed here. Free molecules and solids were relaxed in rev-vdW-DF2 too, in cells and meshes of their own, and each method has one cutoff for them and the slab. Atoms count as bonded within 1.22 times the sum of their covalent radii plus 0.1 Å, and hollows of different stacking aren't told apart.", "search": "The learned potential PET-MAD began 32 scans, and refined the lowest, which it also tried at 24 other places. Another learned potential climbed from 32 copies of the lowest tops. A second search began from a low pose of Al(acac)I2* that DFT had relaxed. DFT tried 2 of the lowest paths, and a lower one may exist. Moves between sites and conformers are taken to be faster than the step. One calculator jumped between all these structures, which is the likely cause of any warning on its trajectory's energy.", "known_errors": ["Against 15 barriers of small molecules on Ru, Rh, Ir and NiAl, derived from measurements (three are those of functionals that match molecular beams, one of them RPBE), the mean absolute error was 0.41 eV (46% of the mean size) in rev-vdW-DF2, 0.50 (55%) in r²SCAN+rVV10, 0.35 (39%) in optB88-vdW and 0.16 (18%) in RPBE. On average rev-vdW-DF2 put the 7 from the gas 0.56 eV (77%) too low, the 5 splittings on the surface 0.29 eV (31%) too low and the 3 recombinations 0.28 eV (22%) too high. In rev-vdW-DF2, 29 differences between them of over 0.2 eV (0.87 on average) were 58% off, and 86% had the right sign. So rev-vdW-DF2 missed our pass mark (0.2 eV and 25%, with differences under 50% off and 85% right in sign). RPBE met it. Trends between faces are barely tested. No measured case had a halogen, a precursor or a large ligand, or was on Mo or a silicide.", "In all 26 whole reactions that were checked against tabulated enthalpies (of metal halides, carbonyls and RuO₄), all four methods put the way from the gaseous precursor to the film too far uphill, by a mean 1.6 to 1.9 eV a molecule (47% to 57% of the mean size). Their spread doesn't show this error, and how it's shared among the steps is unknown.", "A random 162 steps were searched again on PET-MAD alone, about three times as hard and from another seed. In rev-vdW-DF2 its top was over 0.1 eV lower (about 14% of a typical barrier) in 24, and that much higher in 11. Only 10 of the lower ones were converged saddles that lead to the products, and those were at most 0.5 eV lower.", "As a test of the program alone, VASP made r²SCAN+rVV10 single points on the same structures for 1099 steps of smaller fragments without spin. Its barriers differed from our DFT code's by a mean 0.004 eV (0.6% of their mean size), and by at most 0.03."], "outcome": "The top is a saddle that was converged on DFT's forces, with a negative curvature along its mode. DFT relaxations from its two sides gave the structures before and after it. Those could stop at 0.05 eV/Å, so either may be a shelf and no true minimum.", "top_above_the_reactants_eV": {"rev-vdW-DF2": 1.57, "r²SCAN+rVV10": 1.62, "optB88-vdW": 1.55, "RPBE": 2.39, "range": "0.84 eV, 47% of their mean size (0.07 eV without RPBE)"}, "top_above_the_free_molecule_eV": {"rev-vdW-DF2": -1.81, "r²SCAN+rVV10": -2.12, "optB88-vdW": -1.69, "RPBE": 0.68, "range": "2.80 eV, 178% of their mean size (0.43 eV without RPBE)", "signs": "differ, but only by RPBE's"}, "rates": {"about": "By transition-state theory, at kT/h over the highest in free energy of the top and the two sides, with no tunnelling, diffusion or count of equivalent paths. Where two fragments meet, a constant is per site, and is to be multiplied by both coverages. The adsorbate's atoms vibrate harmonically on a rigid slab, with imaginary modes and those under 50 cm⁻¹ raised to that, which understates the entropy of what is loosely bound.", "°C": [200, 300, 400], "forward": {"rev-vdW-DF2_zero_point_change_to_the_top_eV": -0.09, "rev-vdW-DF2_prefactor_over_the_top_at_300_°C_per_s": "1.5e+11", "log10_rate_constant_per_s": {"rev-vdW-DF2": [-4.6, -1.8, 0.1], "r²SCAN+rVV10": [-5.1, -2.3, -0.2], "optB88-vdW": [-4.3, -1.6, 0.3], "RPBE": [-13.3, -9.0, -6.0], "range": [9.0, 7.4, 6.3], "range_without_RPBE": [0.8, 0.7, 0.5]}}, "backward": {"rev-vdW-DF2_zero_point_change_to_the_top_eV": -0.02, "rev-vdW-DF2_prefactor_over_the_top_at_300_°C_per_s": "1.5e+13", "log10_rate_constant_per_s": {"rev-vdW-DF2": [5.6, 6.9, 7.9], "r²SCAN+rVV10": [4.0, 5.6, 6.8], "optB88-vdW": [7.1, 8.2, 9.0], "RPBE": [4.5, 6.1, 7.2], "range": [3.1, 2.6, 2.2], "range_without_RPBE": [3.1, 2.6, 2.2]}}, "from_the_gas": {"about": "Of an ideal gas that is trapped at every collision, and then either leaves or takes this step, on 15 sites a nm².", "collisions_per_site_and_s_at_10_Pa": [4100.0, 3800.0, 3500.0], "log10_chance_per_collision": {"rev-vdW-DF2": [0.0, 0.0, 0.0], "r²SCAN+rVV10": [0.0, 0.0, 0.0], "optB88-vdW": [0.0, 0.0, 0.0], "RPBE": [-14.0, -12.7, -11.7], "range": [14.0, 12.7, 11.7], "range_without_RPBE": [0.0, 0.0, 0.0]}}}, "in_rev-vdW-DF2": {"apart": {"Al(acac)I2*": "Al to 2 Al and 2 Co; I to 2 Al and 2 Co (×2)", "AlI2*": "Al to 2 Al and 2 Co; I to 2 Al and 2 Co", "acac*": "C to 1 Co (×2); O to 1 Al and 1 Co (×2); C to 1 Al and 1 Co"}, "along_the_path": {"before": {"eV_against_the_top_on_the_structures_mesh": -0.57, "parting_Al1–O15_Å": 1.85, "bonded": "Al to 2 Al and 1 Co; C to 1 Co (×3); O to 1 Al and 1 Co; O to 1 Al; I to 1 Co"}, "top": {"eV_against_the_top_on_the_structures_mesh": 0.0, "parting_Al1–O15_Å": 2.81, "bonded": "Al to 2 Al and 1 Co; C to 1 Co (×2); O to 2 Al and 1 Co (×2); I to 1 Co"}, "after": {"eV_against_the_top_on_the_structures_mesh": -0.24, "parting_Al1–O15_Å": 2.99, "bonded": "Al to 2 Al and 1 Co; C to 1 Co (×3); O to 2 Al; O to 2 Al and 1 Co; I to 1 Co"}}, "at_the_top": {"bonds_to_the_slab_Å": {"Al1–Co(s)": [2.22], "Al1–Al(s)": [3.07, 3.1], "C6–Co(s)": [1.99], "O7–Al(s)": [1.97, 2.14], "O7–Co(s)": [2.04], "C10–Co(s)": [2.0], "O15–Al(s)": [2.02, 2.13], "O15–Co(s)": [2.05], "I16–Co(s)": [2.68]}, "own_bonds_Å": {"C2–C6": 1.5, "C6–O7": 1.4, "C6–C8": 1.44, "C8–C10": 1.43, "C10–C11": 1.5, "C10–O15": 1.39, "Al1–I16": 2.71, "Al1–I17": 2.53}, "bader_charge_e": -1.3, "bader_charges_e": {"Al1": 1.71, "C2": 0.03, "C6": 0.39, "O7": -1.31, "C8": -0.17, "C10": 0.39, "C11": 0.03, "O15": -1.32, "I16": -0.54, "I17": -0.71}, "work_function_eV": {"clean": 5.01, "with_it": 4.54}, "d_band_centre_of_the_bonded_atoms_when_clean_eV": -0.72, "largest_move_of_a_slab_atom_Å": 0.17, "wavenumbers_cm-1": "24i 17 19 31 46 83 102 108 125 132 143 205 221 233 243 248 252 269 324 384 387 404 433 489 530 627 790 805 840 926 989 1002 1008 1081 1184 1227 1236 1351 1354 1409 1412 1412 1419 1438 2904 2908 2965 2973 3010 3011 3019"}}, "notes": ["Whatever has over nine atoms other than H is in a wider cell than the rest. Each energy is taken against its own cell's clean slab.", "No barrier was sought between the gas and its adsorbed state."], "doubts": ["Some of these results are doubtful; see the notes after them."], "notes_on_the_results": {"doubts": ["AlI2* is 0.52 eV higher in rev-vdW-DF2 in the lowest pose found with no bond past the usual limit.", "The top had the program's warning on its electronic state: unconfirmed nonmagnetic state."]}, "run_times": ["a search for a fragment's poses with the learned potential PET-MAD (129 atoms): 2,603 s on 16 vCPUs (AMD EPYC).", "a search for a step's saddles with the learned potential PET-MAD, 2 runs (129 atoms): 2,428 to 2,466 s each on 16 vCPUs (AMD EPYC).", "rev-vdW-DF2 search for a saddle and its ends in our DFT code, with the learned potential PET-MAD choosing the steps, 3 runs (129 atoms): 1,516 to 3,281 s each on 16 vCPUs (AMD EPYC, Intel Xeon).", "rev-vdW-DF2 relaxation of a slab in our DFT code (112 atoms): 90 s on 16 vCPUs (AMD EPYC).", "rev-vdW-DF2 single point on a slab in our DFT code, with a search for lower electronic states, 3 runs (112 to 129 atoms): 47 to 1,959 s each on 16 vCPUs (AMD EPYC, Intel Xeon).", "r²SCAN+rVV10 single point on a slab in our DFT code, with a search for lower electronic states, 2 runs (112 to 129 atoms): 154 to 213 s each on 16 vCPUs (AMD EPYC).", "optB88-vdW single point on a slab in our DFT code, with a search for lower electronic states, 2 runs (112 to 129 atoms): 52 to 67 s each on 16 vCPUs (AMD EPYC).", "RPBE single point on a slab in our DFT code, with a search for lower electronic states, 2 runs (112 to 129 atoms): 40 to 95 s each on 16 vCPUs (AMD EPYC).", "searches for saddles and their ends with a learned potential, and not DFT (129 atoms): 38 s on one shared H100.", "rev-vdW-DF2 force constants of an adsorbate by finite differences in our DFT code, 3 runs (129 atoms): 786 to 1,834 s each on 16 vCPUs (AMD EPYC, Intel Xeon)."]}